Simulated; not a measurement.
{"formula": "LiEu3O4", "space_group": "Pnma", "property": "relaxed structure and formation energy", "method": {"name": "r²SCAN", "program": "dft", "known_error": "On oxides and halides in our tests, it missed measured formation enthalpies by 0.07 eV per atom and volumes by 1% on average. Its competing phases and elements may have used any of our builds. Put on one zero, their energies agreed within 0.13 meV per atom in nine of ten, but about one magnetic run in fifty ended in another state."}, "notes": ["The hull is built from a list of measured and predicted phases of these elements, in the same method. Most of those were relaxed by a learned potential and then loosely by DFT, which in a few left the potential's cell as it was.", "The states at the Fermi level are averaged over about 0.1 eV.", "A label such as Eu1 counts that element's sites, in the structure's order.", "The formation energy is relative to bcc Li, distorted bcc Eu (antiferromagnetic in r²SCAN) and O₂ molecules.", "Our list of phases has no other structure of this formula, so none was compared.", "r²SCAN can make the volume of a compound of divalent Eu 5% too small.", "r²SCAN can choose the wrong magnetic order in a metal."], "caution": "Some of these results are doubtful; see the notes after them.", "values": {"formation_energy_eV_per_atom": -2.95, "energy_above_hull_meV_per_atom": 0, "cohesive_energy_eV_per_atom": 5.39, "band_gap_eV": 0.0, "states_at_fermi_level_per_eV_per_atom": 1.25, "unenhanced_sommerfeld_coefficient_mJ_per_K2_per_mol_of_atoms": 2.95, "density_g_per_cm3": 7.69, "volume_Å3_per_atom": 14.23, "magnetic_order": "ferromagnetic", "kind_of_order_is_decided_in_this_method": true, "net_moment_μB_per_formula_unit": 20.0, "dimensions_of_bonding": 3, "is_polar": false, "nearest_neighbours_Å": {"Li–O": 1.85, "Eu–O": 2.35}, "neighbours": {"Li": "4 O (1 at 1.85, 1 at 1.94 and 2 at 2.06 Å) [LiO₄ tetrahedron, uneven bonds, angles 105 to 114°]", "Eu1": "7 O at 2.50 to 2.66 Å", "Eu2": "6 O (1 at 2.35, 3 at 2.42 and 2 at 2.44 Å) [EuO₆ octahedron, angles 84 to 99°]", "Eu3": "6 O (2 at 2.47, 3 at 2.48 and 1 at 2.56 Å) [EuO₆ octahedron, angles 78 to 116°]", "O1": "5 Eu (2 at 2.42, 2 at 2.50 and 1 at 2.53 Å)", "O2 and O3": "1 Li at 1.85 to 1.94 Å and 5 Eu at 2.35 to 2.66 Å", "O4": "2 Li at 2.06 Å (114° apart) and 4 Eu (1 at 2.42, 2 at 2.47 and 1 at 2.56 Å)"}, "shortest_distances_of_other_pairs_Å": {"Li–Eu": 2.89, "Eu–Eu": 3.44, "Li–Li": 3.45}, "lowest_mixture_of_other_formulas": [{"formula": "Eu6O7", "space_group": "C2/m", "share_of_atoms": 0.812, "formation_energy_eV_per_atom": -3.15, "structure_is_from": "our own calculations"}, {"formula": "Li2O", "space_group": "Fm-3m", "share_of_atoms": 0.188, "formation_energy_eV_per_atom": -1.982, "structure_is_from": "the Materials Project"}], "energy_above_that_mixture_meV_per_atom": -19}, "measured": ["Measured at an unlisted temperature: a = 11.535 Å, b = 3.480 Å and c = 11.565 Å (Bärnighausen, Zeitschrift für anorganische und allgemeine Chemie 374, 201, 1970; COD 1527107). The relaxed volume is 1.9% smaller. In the measured cell, the relaxed fractional coordinates put every atom within 0.17 Å of its measured place. One Eu atom's 6 nearest O in the measured crystal lie at a mean of 2.34 Å, and in the relaxed one the same atoms lie at a mean of 2.41 Å. Either the calculation or the measurement may be at fault, since published coordinates are often much less sure than the cell.", "Measured: density 7.51 g/cm³ (single crystal, X-ray density).", "Measured: volume 14.51 Å³/atom (diffraction)."], "structure": {"cell": {"a": 11.367, "b": 3.447, "c": 11.62}, "sites": [["Li", "4c", 0.1531, 0.25, 0.0959], ["Eu", "4c", 0.1313, 0.25, 0.574], ["Eu", "4c", 0.3591, 0.25, 0.7969], ["Eu", "4c", 0.3991, 0.25, 0.3899], ["O", "4c", 0.022, 0.25, 0.3844], ["O", "4c", 0.2394, 0.25, 0.9614], ["O", "4c", 0.2693, 0.25, 0.2181], ["O", "4c", 0.4449, 0.25, 0.6059]], "relaxed_in": "r²SCAN", "before_relaxation": {"source": "a measured one from the Crystallography Open Database", "space_group": "Pnma", "cell": {"a": 11.535, "b": 3.48, "c": 11.565}, "sites": [["Li", "4c", 0.1555, 0.25, 0.0892], ["Eu", "4c", 0.1356, 0.25, 0.5746], ["Eu", "4c", 0.3586, 0.25, 0.7957], ["Eu", "4c", 0.4023, 0.25, 0.3847], ["O", "4c", 0.0263, 0.25, 0.3703], ["O", "4c", 0.2441, 0.25, 0.955], ["O", "4c", 0.2575, 0.25, 0.2192], ["O", "4c", 0.4369, 0.25, 0.6106]]}}, "notes_on_the_results": {"notes": ["DFT reaches this structure both by itself and after a learned potential has taken the relaxation's first steps. No distortion of lower symmetry was looked for, except any that an order of spins or orbitals brings, so the crystal may be unstable against one.", "Through its 4 O, Li shares edges with 7 Eu, and corners with 2 Li (Li–O–Li 114°) and 4 Eu. Through its 7 O, Eu1 shares faces with 2 Eu, edges with 2 Li and 7 Eu, and corners with 8 Eu. Through its 6 O, Eu2 shares edges with 2 Li and 8 Eu, and corners with 1 Li and 7 Eu (Eu–O–Eu 106 to 165°). Through its 6 O, Eu3 shares edges with 3 Li and 7 Eu, and corners with 3 Li and 7 Eu (Eu–O–Eu 105 to 169°).", "The relaxed crystal is itself among the listed phases, one from the Materials Project, and the Materials Project or the COD lists a sample in its space group.", "Its Eu has a moment of about 6 μB, which marks it as trivalent, or nearly so. The real trivalent ion has no moment in its ground state, since its orbital moment, which is left out here, cancels its spin. r²SCAN also puts its one empty majority-spin 4f level at or just above the Fermi level, which closes any real gap or makes it far too narrow.", "It has no gap, as the valence and conduction bands overlap, by at least 0.09 eV. r²SCAN puts europium's filled 4f states too high, which often closes a gap, and then makes its magnetic order unreliable. In that functional the crystal's electrons nearly fill whole bands, so the real one may well be a semiconductor."]}, "run_times": {"relaxation_and_ground_state": ["The learned potential PET-OMat, first guess at the structure, which DFT may not use (32 atoms): 14 s on 4 vCPUs (AMD EPYC).", "r²SCAN single point, 2 runs (32 atoms, 24 k-points, spin-polarised): 36 to 43 s each on 4 vCPUs (Intel Xeon 6975P-C).", "r²SCAN single point (32 atoms, 180 k-points, spin-polarised): 58 s on 16 vCPUs (AMD EPYC).", "r²SCAN relaxation (32 atoms, 108 k-points, spin-polarised, 5 steps): 6 s on one H100 GPU.", "r²SCAN relaxation (32 atoms, 32 k-points, spin-polarised, 5 steps): 47 s on 16 vCPUs (AMD EPYC).", "r²SCAN single point, 29 runs (spin-polarised, light settings): from 15 s (32 atoms, 40 k-points) to 61 s (64 atoms, 24 k-points) on 16 vCPUs, summing to 16 min.", "r²SCAN single point, 5 runs (32 atoms, spin-polarised): from 79 s (40 k-points, light settings) to 6.7 min (180 k-points) on 16 vCPUs (AMD EPYC), summing to 17 min.", "r²SCAN relaxation (32 atoms, 180 k-points, spin-polarised, 6 steps): 22 min on 16 vCPUs (AMD EPYC).", "r²SCAN single point with band energies (32 atoms, 180 k-points, bands at 129 k-points, spin-polarised): 6 s on one H100 GPU.", "r²SCAN single point with band energies (32 atoms, 180 k-points, bands at 15 k-points, spin-polarised): 2.6 min on 4 vCPUs (AMD EPYC 9R45).", "Together these used 15 vCPU-hours and 12 s of an H100."]}}